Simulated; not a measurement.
{"formula": "Y6CoSn2", "space_group": "Imm2", "property": "Bader charges", "method": {"name": "r²SCAN, with Bader's analysis of the density", "program": "our DFT code", "known_error": "In our tests on over 100 crystals, our DFT code's and VASP's mean charges of an element differed by 0.01 e in the median, and by about 0.3 e at most, in perchlorates, where our DFT code's match a calculation with all the electrons."}, "notes": ["Sites are numbered by element in the order of the structure's list, and are given only where an element's atoms differ by 0.05 e or more.", "A Bader charge is not an oxidation state: in a salt it's usually smaller, and in an alloy it also counts how the atoms share the space.", "Our own script averages the atoms' charges, and gives any maximum of the density on a bond between two like atoms of a non-metal or metalloid to those atoms.", "Electrons between the atoms, as in an electride, count as an atom's unless the density has a maximum there.", "The values leave out spin–orbit coupling.", "The remaining notes are on the crystal's structure and ground state.", "r²SCAN puts the magnetic metals Cr, Fe and Co too low in energy beside many of their compounds, so one that has been made can seem unstable, most of all where that element is among its competing phases.", "r²SCAN can give a metal moments that are too large, or that the real one lacks, and can choose the wrong order."], "caution": "The crystal's structure or ground state is in some doubt; see the notes after the results.", "structure": {"cell": {"a": 8.45, "b": 14.17, "c": 8.281}, "sites": [["Y", "2a", 0, 0, 0], ["Y", "2b", 0, 0.5, 0.4481], ["Y", "4c", 0.2346, 0, 0.6258], ["Y", "4d", 0, 0.2003, 0.5607], ["Y", "4d", 0, 0.2992, 0.0984], ["Y", "8e", 0.227, 0.3812, 0.7579], ["Co", "2a", 0, 0, 0.3662], ["Co", "2b", 0, 0.5, 0.9402], ["Sn", "8e", 0.2407, 0.1679, 0.8804]], "relaxed_in": "r²SCAN", "starting_structure": "a calculated one from the Alexandria database"}, "values": {"mean_charges_e": {"Y": 1.27, "Co": -2.96, "Sn": -2.34}, "charges_of_unlike_sites_e": {"Y1": 1.39, "Y2": 1.24, "Y3": 1.2, "Y4": 1.3, "Y5": 1.46, "Y6": 1.18}, "mean_basin_volumes_Å3": {"Y": 20.4, "Co": 37.7, "Sn": 43.8}}, "ground_state": {"method": "r²SCAN", "program": "our DFT code", "energy_above_hull_meV_per_atom": 52, "magnetic_order": "ferrimagnetic"}, "notes_on_the_results": {"notes": ["The remaining notes are on the crystal's structure and ground state.", "The crystal's relaxation began in space group P-62m with 9 atoms in the primitive cell, and didn't keep that symmetry.", "A non-collinear magnetic order, of which none was calculated, is likely to be lower.", "Against the structure on which the magnetic orders were first compared, the lowest one's relaxation shifts atoms by up to 0.48 Å."]}, "run_times": {"this_property": ["Our DFT code, r²SCAN single point with Bader charges (18 atoms, 216 k-points, spin-polarised): 2.2 min on 16 vCPUs (AMD EPYC)."]}}